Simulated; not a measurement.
{"film": "Ru", "face": "Ru(0001)", "precursor": "Ru(Me-amd)2(CO)2", "co_reactants": ["NH3", "H2"], "abbreviations": {"HMe-amd": "N,N'-dimethylacetamidine, C4H10N2", "Me-amd": "N,N'-dimethylacetamidinate, C4H9N2"}, "about": "A calculated cycle of thermal atomic layer deposition (ALD), in growth on one face of the film itself, so it says nothing of nucleation on another material. Its values are calculated, and use a measurement only where they say so. The precursor and the process may never have been tried, and volatility wasn't calculated. * marks an adsorbed species, (g) a gas and (s) a solid. Formulas show which atoms are joined, and no multiple bonds.", "caveat": "In rev-vdW-DF2's tests of this slab with Cl, CO and an adatom, a finer k-mesh than the energies' moved an energy of adsorption by up to 0.01 eV (0.5%), a wider cell (where the site was the same) by 0.01 eV (0.6%), and more held layers by 0.07 eV (3.3%), where the percentages are of those energies' mean size.", "series": ["Thermal ALD on Ru(0001) with NH3 and then H2, in which the metal's precursor changes", "Thermal ALD on Ru(0001) from Ru(Me-amd)2(CO)2, in which the co-reactant changes", "Thermal ALD from Ru(Me-amd)2(CO)2 and NH3 and then H2, in which the film or its face changes"], "conditions": "Ru(Me-amd)2(CO)2 at 10 Pa for 2 s, then NH3 at 100 Pa for 10 s, then H2 at 100 Pa for 10 s, each followed by 5 s in vacuum.", "method": {"slab": "The slab was cut from the crystal at rev-vdW-DF2's lattice (a = 2.711, c = 4.276 Å), and is 6.4 Å thick, with its lowest 50% of atoms held.", "dft": "Plane-wave PAW DFT in our DFT code. Each adsorbed fragment and each step was calculated alone on a slab about 11 to 14 Å wide. Learned potentials proposed poses and paths, and rev-vdW-DF2 gave the structures and the adsorbates' harmonic vibrations. r²SCAN+rVV10, optB88-vdW and RPBE are single points on those. optB88-vdW is close kin to rev-vdW-DF2, so their agreement shows little. RPBE has no dispersion, and can leave a molecule unbound on those structures, which acts as a false barrier to its landing, so its kinetics means little for bulky precursors.", "network": "The steps were listed by rule: the loss of each ligand, the scissions of small fragments, chosen transfers of H and of ligands, and the ways to volatile products. A step outside that list may be faster. A metal complex or silane that any of our cycles doses is taken only in the pose in which it lands, even where a step makes it on the face. Some have a form that is lower by 0.2 to about 2 eV, so such a step can be far too slow. A larger ligand breaks down only by the one or two routes that a rough search with the learned potential PET-MAD found easiest, and takes H in one order. That choice matters: for one Ru precursor, adding other cycles' carbon fragments cut the growth 7 to 600 times, and the precursor's own deposition thousands of times.", "rates": "Harmonic transition-state theory, on the adsorbates' own modes less a saddle's lowest, with those under 50 cm⁻¹ raised to that, and ideal gases with their full entropy. There's no tunnelling, and equivalent paths count once. Diffusion and a molecule's landing in its adsorbed state are assumed to have no barrier. An atom joins or leaves a solid, with no barrier, as a bare adatom. On a flat face a lone one usually lies well above the solid, so the last ligand may leave more easily at a real step or island. A metal atom can also do so with one of the face's O, as at a kink, and in a further run with one halogen. Either can give etching, which may or may not be real. Where DFT's layers of a compound film's own elements, or of Al or Zn, gather into islands, atoms also pass straight between those and the solids, which can speed etching as well as growth, though a step's values are a lone adatom's. Other atoms first have to leave theirs.", "simulation": "Our own mean-field rate equations, with 15 sites a nm² and nothing fitted to measurements, ran from the clean face for up to 100 cycles. Residues can go on building up for thousands, so even a growth that isn't marked as still changing may later fall, or stop. By-products never return, one with a metal, Si or B but no C or H leaves no faster than its vapour pressure in that functional allows (where it isn't also a reactant, and the calculated solids and 100 Pa of O2 can make it up; RPBE's is often many powers of ten above the others', and can give false etching), and the face keeps its structure. In a cycle, residues stay on top and block the face, and a solid that their chemical potentials favour is only noted. The precursor was also run by itself, on the steps that all its cycles on this face share, and once more with its metal's carbides, nitrides, oxides and phosphides free to grow and one atomic layer of the film within reach. Any carbon of its own can also become graphite, with no barrier, in a third such run, and in no other. In those three its own O, and its N except on a nitride, are crowded as its other fragments are. No other solid has a surface of its own, so the model can miss the growth of an oxide that ends a real window. The cycles ended sooner only where they repeated exactly, or were very slow to integrate. Any others are marked as still changing if their deposit varied by over 5% plus 0.005 atoms a nm² in the last 30, unless they swing. A swing's mean can depend on the time steps. Bare foreign adatoms that are under 1e-20 a site name no solid, unless the face also holds islands of them, or bare carbon chains.", "crowding": "A fragment's binding weakens as in DFT's layers of it, or of one with the same two or more atoms other than H, and steeply beyond the densest, which a small cell can make too sharp for a large ligand. Any other, and NH3, is raised by the layer's spreading pressure times its van der Waals footprint, and if it's volatile by at most its binding. Any attraction in DFT's layers is left out, unless single atoms gather into islands. A gas with a calculated vapour pressure counts as volatile above 1e-4 Pa, a sharp switch that can itself start or stop the growth. Only this cycle's own layers lend their curves, so another cycle on this face may crowd the same fragment differently. A molecule that may lie on top of the layer takes almost no room, so one that evaporates slowly can pile up past a layer. A metal complex's saddle is raised as its reactants are, and any other by the mean of its two sides. There are no hydrogen bonds between unlike species, so NH3 and H2O are hindered too much. In 5678 of our rev-vdW-DF2 calculations of a fragment or a saddle in a layer of another, made after this rule was chosen, the mean rise was 0.52 eV, and 0.80 eV by this rule, whose mean error was 0.50 eV (77% of the rises' mean size). 40% of those layers were of O, CO, Cl or F, and 75% on pure metals. A full layer can jam, since a step's products need their whole size in it, which can give a false lack of growth. Growth can be very sensitive to those sizes: making one residue 7% smaller cut one cycle's a hundredfold, and giving fragments that differ only in H their own sizes, in place of one, moved some onsets by over 200 K, in several functionals alike. The model also assumes that H crowds only H, that bare metal atoms crowd only each other, that a co-reactant's own O, N, halogen, Si, B, Al or Zn species crowd only each other (but for O beside a halide or oxide precursor), and that all the rest crowd each other. In DFT's layers those groups do crowd each other. The assumption stands in for a real layer's defects and for reactions on top of it, so the groups' amounts can add up to more than a real face holds. One further run has a single group. Where a layer was calculated in two cells, and its lone fragment binds more strongly in the wider one than in the narrower, that gain counts as part of the crowding here, also for the fragments that take its curve, and so isn't in the printed steps."}, "checks_against_measurements": ["This model missed our pass mark against published processes (70% of each outcome right, and temperatures within 50 K, better than guessing their median and 75% in order). So did an earlier version, whose cases guided its changes. It ran at its own doses, on flat faces, and is fitted to no case, but wasn't built blind to any. Growth counted, self-limited or not, at any temperature that the paper tried, unless one foreign solid stayed favoured. The figures are rev-vdW-DF2's. Its new cases are too few for a pass. Of 6 processes that grew the metal, it grew it in 3, but all of those are just old cases with one more dose. In 6 that grew an oxide or a nitride, it grew no metal, but nothing else either. For 7 precursors, its temperatures of decomposition were a mean 219 K from the published ones (42% of the absolute temperature; +162 K with its sign), or 120 K (23%; +40 K) if their carbon can become graphite, against 85 K for guessing their median. Many of the published ones are only upper bounds, and one is disputed. On the old cases, which are no test of the changes, it grew the metal in 19 of the 24 that did (RPBE in 4, and rev-vdW-DF2 in 2 if every adsorbate crowds every other), and wrongly in 3 of the 11 that didn't. It was off by 78 K (16%; +58 K) in 18 lowest reported temperatures of growth, against 47 K for guessing, and by 267 K (50%; +255 K) in 8 of decomposition, or 126 K (24%; +37 K) with graphite, against 86 K. Temperatures outside 50 to 650 °C count as those ends, and without graphite 9 of the 15 precursors didn't decompose below 650 °C. Most of the processes that grew the metal burn the ligands of Ru, Rh or Ir, and none confirms the model's growth from a chloride, or of a silicide or an aluminide.", "Against the tabulated enthalpies of 26 whole reactions of 12 precursors (halides, carbonyls and RuO₄), for each molecule of precursor, the mean absolute error was 1.57 eV (47% of the mean size) in rev-vdW-DF2, 1.59 (47%) in r²SCAN+rVV10, 1.94 (57%) in optB88-vdW and 1.76 (52%) in RPBE. Every one was too far uphill in every method, so the methods' spread doesn't show this error. VASP repeated three of them in all but RPBE, and was a further 0.05 to 0.36 eV uphill (2% to 13% of the error). In rev-vdW-DF2, 93 differences between them of over 0.3 eV (5.1 on average) were 15% off, and 95% had the right sign. So rev-vdW-DF2 missed our pass mark (0.5 eV and 15%). For 3 that burn two precursors' ligands, the mean absolute error was 5.53 eV (8.9% of the mean size) in rev-vdW-DF2, 4.46 (7.1%) in r²SCAN+rVV10, 5.67 (9.1%) in optB88-vdW and 4.88 (7.8%) in RPBE. So rev-vdW-DF2 missed our pass mark (the same).", "Against 15 barriers of small molecules on Ru, Rh, Ir and NiAl, derived from measurements (three are those of functionals that match molecular beams, one of them RPBE), the mean absolute error was 0.41 eV (46% of the mean size) in rev-vdW-DF2, 0.50 (55%) in r²SCAN+rVV10, 0.35 (39%) in optB88-vdW and 0.16 (18%) in RPBE. On average rev-vdW-DF2 put the 7 from the gas 0.56 eV (77%) too low, the 5 splittings on the surface 0.29 eV (31%) too low and the 3 recombinations 0.28 eV (22%) too high. In rev-vdW-DF2, 29 differences between them of over 0.2 eV (0.87 on average) were 58% off, and 86% had the right sign. So rev-vdW-DF2 missed our pass mark (0.2 eV and 25%, with differences under 50% off and 85% right in sign). RPBE met it. Trends between faces are barely tested. No measured case had a halogen, a precursor or a large ligand, or was on Mo or a silicide.", "Against 9 binding energies of H, O and small molecules on Ru, Rh and Ir, derived from measurements, the mean absolute error was 0.33 eV (29% of the mean size) in rev-vdW-DF2, 0.49 (43%) in r²SCAN+rVV10, 0.33 (29%) in optB88-vdW and 0.29 (25%) in RPBE. In rev-vdW-DF2, all of them were too strong. RPBE's error is mostly that of NH₃ and two alkanes, which it binds too weakly or not at all. In rev-vdW-DF2, 7 differences between them of over 0.2 eV (0.61 on average) were 25% off, and 100% had the right sign. So rev-vdW-DF2 missed our pass mark (0.2 eV and 25%, with differences under 50% off and 85% right in sign). Trends between faces are barely tested. No measured case had a halogen, a precursor or a large ligand, or was on Mo or a compound."], "this_network": {"fragments": 88, "steps": {"with a saddle": 144, "with no saddle on their lowest proposed path": 3, "with an estimated top": 1}, "layers": 17}, "how_steps_are_given": "Each functional's list is the reaction energy and the barrier (electronic, in eV), and log10 of the rate constant per second at 200, 300 and 400 °C. All are for the bare face, and count from reactants that lie apart, so crowding changes them. A rate is the constant times each reactant's coverage, and a landing's is for one site at its dose's pressure. The bonds and the prefactor are rev-vdW-DF2's, and the prefactor goes with the electronic barrier at 300 °C. The lists of fastest steps rank only scissions, chosen transfers and desorption, and not additions or most other reverse steps, which may be faster.", "cycle": {"simulation": "rev-vdW-DF2's at 350 °C", "outcome": "self-limited growth", "its last cycle's balance for each Ru atom, to two figures, without traces but with side reactions, which an endless supply of gas can make huge": "Ru(Me-amd)2(CO)2(g) + 4 NH3(g) → Ru(s) + 8 HCN(g) + 2 CO(g) + 11 H2(g)", "route": "One closed route along that cycle's net flows, for one unit of Ru. Others run beside it, so its net reaction needn't be the balance. On balance this route takes up no H2.", "net": {"reaction": "Ru(Me-amd)2(CO)2(g) + 4 NH3(g) → Ru(s) + 8 HCN(g) + 2 CO(g) + 11 H2(g)", "electronic energy, and free energy at 200, 300 and 400 °C with each gas at 1 bar, in eV": {"rev-vdW-DF2": [18.04, 4.71, 2.54, 0.35], "r²SCAN+rVV10": [19.9, 6.57, 4.4, 2.21], "optB88-vdW": [17.36, 4.03, 1.86, -0.34], "RPBE": [15.8, 2.47, 0.29, -1.9]}, "agreement": "The functionals agree on the sign at 300 °C, where they differ by up to 4.11 eV, or 181% of its mean size.", "by_other_methods": {"about": "Enthalpy at 298 K, partly from measurement. The gases and the solid's free atoms are in each method, in Gaussians, with rev-vdW-DF2's vibrations. The atoms condense by their elements' measured enthalpies of sublimation (CRC Handbook, 2000), and a compound forms from its elements in rev-vdW-DF2. It has no spin–orbit coupling, whose lowering of a heavy atom would put deposition further downhill. No rate or simulation uses it. Against the tabulated enthalpies of 12 reductions of gaseous halides and oxides by H₂, the mean absolute error was 0.46 eV (20% of the mean size) in ωB97M-V, 0.55 (23%) in ωB97M(2) and 0.35 (15%) in CCSD(T). So ωB97M-V missed our pass mark (0.5 eV and 15%). On the 26 reactions by which the slabs' methods were checked, the mean absolute error was 0.72 eV (21% of the mean size) in ωB97M-V, 0.85 (25%) in ωB97M(2) and 0.32 (9.4%) in CCSD(T). On the 3 that burn ligands, the mean absolute error was 1.68 eV (2.7% of the mean size) in ωB97M-V, 1.68 (2.7%) in ωB97M(2) and 0.32 (2.1%) in CCSD(T) (on the 1 that gave a value). No scored case had Rh or Ir.", "enthalpy_at_25_°C_eV": {"CCSD(T)": 13.21, "ωB97M-V": 13.91, "ωB97M(2)": 14.01}}}, "doses": [{"dose": "Ru(Me-amd)2(CO)2", "sum": "Ru(Me-amd)2(CO)2(g) → Ru(s) + 4 HCN(g) + 2 CO(g) + 6 H2(g) + 2 CHC*", "steps": [{"step": "Ru(Me-amd)2(CO)2(g) → Ru(Me-amd)2(CO)2*", "rev-vdW-DF2": [-4.72, 0.0, 3.6, 3.6, 3.6], "r²SCAN+rVV10": [-5.53, 0.0, 3.6, 3.6, 3.6], "optB88-vdW": [-4.61, 0.0, 3.6, 3.6, 3.6], "RPBE": [-0.78, 0.0, 0.0, -1.4, -2.3]}, {"step": "Ru(Me-amd)2(CO)2* → Ru(Me-amd)(CO)2* + Me-amd*", "note": "Its top is the highest of several saddles.", "rev-vdW-DF2": [-0.67, 0.33, 10.3, 10.9, 11.4], "r²SCAN+rVV10": [-0.61, 0.4, 9.6, 10.3, 10.9], "optB88-vdW": [-0.58, 0.22, 11.4, 11.9, 12.2], "RPBE": [-0.78, 0.0, 13.0, 13.1, 13.1], "bonds_at_the_saddle": "Ru–N 2.71 Å", "log10_prefactor": 13.8}, {"step": "Ru(Me-amd)(CO)2* → Ru(Me-amd)(CO)* + CO*", "rev-vdW-DF2": [0.04, 0.51, 7.8, 8.8, 9.5], "r²SCAN+rVV10": [0.01, 0.49, 8.0, 9.0, 9.6], "optB88-vdW": [-0.08, 0.45, 8.4, 9.3, 9.9], "RPBE": [-0.53, 0.31, 9.9, 10.5, 10.9], "bonds_at_the_saddle": "Ru–O 2.88 Å", "log10_prefactor": 13.2}, {"step": "Ru(Me-amd)(CO)* → Ru(CO)* + Me-amd*", "rev-vdW-DF2": [0.25, 0.49, 8.0, 8.9, 9.6], "r²SCAN+rVV10": [0.22, 0.5, 7.9, 8.8, 9.4], "optB88-vdW": [0.31, 0.5, 8.0, 8.9, 9.5], "RPBE": [0.23, 0.44, 8.6, 9.4, 9.9], "bonds_at_the_saddle": "Ru–N 3.60 Å", "log10_prefactor": 13.2}, {"step": "Me-amd* → CH3NC(CH3)NCH2* + H*", "times": "2", "rev-vdW-DF2": [-0.42, 0.44, 10.0, 10.6, 11.1], "r²SCAN+rVV10": [-0.42, 0.48, 9.7, 10.3, 10.8], "optB88-vdW": [-0.33, 0.54, 9.0, 9.8, 10.4], "RPBE": [-0.32, 0.51, 9.3, 10.0, 10.5], "bonds_at_the_saddle": "C–H 1.50 Å", "log10_prefactor": 14.5}, {"step": "CH3NC(CH3)NCH2* → CH3NC(CH3)NCH* + H*", "times": "2", "rev-vdW-DF2": [-0.17, 0.47, 9.4, 10.0, 10.5], "r²SCAN+rVV10": [-0.23, 0.43, 9.7, 10.3, 10.8], "optB88-vdW": [-0.07, 0.56, 8.4, 9.2, 9.8], "RPBE": [-0.11, 0.51, 8.9, 9.7, 10.2], "bonds_at_the_saddle": "C–H 1.53 Å", "log10_prefactor": 14.1}, {"step": "CH3NC(CH3)NCH* → CH3NC(CH3)NC* + H*", "times": "2", "rev-vdW-DF2": [-0.12, 0.59, 8.0, 8.8, 9.5], "r²SCAN+rVV10": [-0.23, 0.51, 8.7, 9.5, 10.0], "optB88-vdW": [-0.08, 0.63, 7.4, 8.4, 9.1], "RPBE": [-0.24, 0.55, 8.4, 9.2, 9.7], "bonds_at_the_saddle": "C–H 1.45 Å", "log10_prefactor": 14.0}, {"step": "CH3NC(CH3)NC* → CH2NC(CH3)NC* + H*", "times": "2", "rev-vdW-DF2": [-0.36, 0.4, 10.1, 10.6, 10.9], "r²SCAN+rVV10": [-0.37, 0.43, 9.8, 10.3, 10.7], "optB88-vdW": [-0.26, 0.5, 9.0, 9.7, 10.2], "RPBE": [-0.19, 0.55, 8.5, 9.3, 9.8], "bonds_at_the_saddle": "C–H 1.55 Å", "log10_prefactor": 14.1}, {"step": "CH2NC(CH3)NC* → CHNC(CH3)NC* + H*", "times": "2", "rev-vdW-DF2": [-0.36, 0.27, 11.5, 11.8, 12.0], "r²SCAN+rVV10": [-0.37, 0.27, 11.5, 11.8, 12.0], "optB88-vdW": [-0.26, 0.36, 10.5, 10.9, 11.3], "RPBE": [-0.25, 0.36, 10.5, 11.0, 11.3], "bonds_at_the_saddle": "C–H 1.59 Å", "log10_prefactor": 14.1}, {"step": "CHNC(CH3)NC* → CNC(CH3)NC* + H*", "times": "2", "rev-vdW-DF2": [-0.25, 0.38, 10.2, 10.7, 11.0], "r²SCAN+rVV10": [-0.33, 0.17, 12.4, 12.5, 12.6], "optB88-vdW": [-0.22, 0.47, 9.2, 9.8, 10.3], "RPBE": [-0.37, 0.57, 8.1, 8.9, 9.6], "bonds_at_the_saddle": "C–H 1.50 Å", "log10_prefactor": 14.0}, {"step": "CNC(CH3)NC* → CNC(CH2)NC* + H*", "times": "2", "rev-vdW-DF2": [0.04, 0.83, 4.1, 5.4, 6.3], "r²SCAN+rVV10": [-0.16, 0.68, 5.8, 6.7, 7.5], "optB88-vdW": [0.24, 1.04, 2.0, 3.6, 4.8], "RPBE": [0.69, 1.44, -2.3, 0.1, 1.8], "bonds_at_the_saddle": "C–H 1.53 Å", "log10_prefactor": 12.7}, {"step": "CNC(CH2)NC* → CH2CNC* + CN*", "times": "2", "rev-vdW-DF2": [0.17, 1.08, 2.7, 4.6, 6.0], "r²SCAN+rVV10": [0.11, 1.14, 2.1, 4.1, 5.6], "optB88-vdW": [0.14, 1.07, 2.8, 4.7, 6.1], "RPBE": [0.07, 1.06, 2.9, 4.8, 6.2], "bonds_at_the_saddle": "N–C 2.01 Å", "log10_prefactor": 14.1}, {"step": "CH2CNC* → CH2C* + CN*", "times": "2", "rev-vdW-DF2": [-0.73, 0.45, 9.0, 9.8, 10.4], "r²SCAN+rVV10": [-0.88, 0.46, 8.9, 9.7, 10.3], "optB88-vdW": [-0.78, 0.44, 9.1, 9.9, 10.4], "RPBE": [-0.82, 0.43, 9.2, 10.0, 10.5], "bonds_at_the_saddle": "N–C 1.83 Å", "log10_prefactor": 13.8}, {"step": "Ru(CO)* → Ru* + CO*", "rev-vdW-DF2": [-0.19, 0.27, 10.0, 10.5, 10.9], "r²SCAN+rVV10": [-0.21, 0.27, 9.9, 10.5, 10.8], "optB88-vdW": [-0.22, 0.26, 10.1, 10.5, 10.9], "RPBE": [-0.22, 0.31, 9.6, 10.2, 10.6], "bonds_at_the_saddle": "Ru–C 2.84 Å", "log10_prefactor": 12.9}, {"step": "CH2C* → CHC* + H*", "times": "2", "rev-vdW-DF2": [-0.1, 0.81, 6.2, 7.5, 8.4], "r²SCAN+rVV10": [-0.18, 0.77, 6.6, 7.8, 8.7], "optB88-vdW": [0.03, 0.94, 4.8, 6.3, 7.4], "RPBE": [0.05, 0.93, 4.9, 6.4, 7.4], "bonds_at_the_saddle": "C–H 1.48 Å", "log10_prefactor": 14.6}, {"step": "CN* + H* → HCN*", "times": "4", "rev-vdW-DF2": [0.1, 0.85, 4.3, 5.9, 7.0], "r²SCAN+rVV10": [0.2, 0.9, 3.7, 5.4, 6.6], "optB88-vdW": [0.11, 0.86, 4.2, 5.8, 6.9], "RPBE": [0.16, 0.84, 4.4, 6.0, 7.1], "bonds_at_the_saddle": "C–H 1.47 Å", "log10_prefactor": 13.4}, {"step": "HCN* → HCN(g)", "times": "4", "rev-vdW-DF2": [2.05, 2.05, -4.6, -0.9, 1.7], "r²SCAN+rVV10": [2.3, 2.3, -7.3, -3.1, -0.2], "optB88-vdW": [1.86, 1.86, -2.7, 0.7, 3.1], "RPBE": [1.21, 1.21, 4.3, 6.4, 8.0], "log10_prefactor": 17.1}, {"step": "CO* → CO(g)", "times": "2", "rev-vdW-DF2": [2.03, 2.03, -5.3, -1.7, 0.8], "r²SCAN+rVV10": [2.22, 2.22, -7.3, -3.4, -0.6], "optB88-vdW": [1.99, 1.99, -4.8, -1.3, 1.1], "RPBE": [1.65, 1.65, -1.2, 1.7, 3.7], "log10_prefactor": 16.2}, {"step": "2 H* → H2*, with no saddle by assumption", "times": "6", "note": "Many starts of H2* fell apart as they relaxed on the learned potential PET-MAD, so the simulation lets it split and rejoin with no saddle, beside any path that has one. DFT didn't test that.", "reaction_energy_eV": {"rev-vdW-DF2": 0.71, "r²SCAN+rVV10": 0.77, "optB88-vdW": 0.67, "RPBE": 0.66}}, {"step": "H2* → H2(g)", "times": "6", "rev-vdW-DF2": [0.52, 0.52, 9.1, 9.9, 10.5], "r²SCAN+rVV10": [0.69, 0.69, 7.3, 8.5, 9.3], "optB88-vdW": [0.44, 0.44, 9.9, 10.6, 11.1], "RPBE": [0.28, 0.28, 11.6, 12.0, 12.3], "log10_prefactor": 14.5}, {"step": "Ru* → Ru(s)", "reaction_energy_eV": {"rev-vdW-DF2": -1.34, "r²SCAN+rVV10": -1.37, "optB88-vdW": -1.26, "RPBE": -1.24}}]}, {"dose": "NH3", "sum": "4 NH3(g) + 2 CHC* → 4 HCN(g) + 5 H2(g)", "steps": [{"step": "NH3(g) → NH3*", "times": "4", "rev-vdW-DF2": [-1.19, 0.0, 5.3, 5.2, 5.2], "r²SCAN+rVV10": [-1.3, 0.0, 5.3, 5.2, 5.2], "optB88-vdW": [-1.17, 0.0, 5.3, 5.2, 5.2], "RPBE": [-0.64, 0.0, 5.3, 5.2, 5.2]}, {"step": "CHC* → CH* + C*", "times": "2", "rev-vdW-DF2": [-0.3, 1.04, 2.1, 3.9, 5.3], "r²SCAN+rVV10": [-0.41, 1.07, 1.8, 3.7, 5.1], "optB88-vdW": [-0.32, 1.03, 2.2, 4.0, 5.4], "RPBE": [-0.26, 1.05, 2.0, 3.9, 5.2], "bonds_at_the_saddle": "C–C 2.12 Å", "log10_prefactor": 13.1}, {"step": "NH3* → NH2* + H*", "times": "4", "rev-vdW-DF2": [-0.18, 1.21, 1.0, 3.0, 4.4], "r²SCAN+rVV10": [-0.24, 1.24, 0.7, 2.8, 4.2], "optB88-vdW": [-0.12, 1.27, 0.4, 2.5, 3.9], "RPBE": [-0.01, 1.36, -0.6, 1.7, 3.2], "bonds_at_the_saddle": "N–H 1.42 Å", "log10_prefactor": 13.7}, {"step": "NH2* → NH* + H*", "times": "4", "rev-vdW-DF2": [-0.68, 0.69, 7.2, 8.2, 9.0], "r²SCAN+rVV10": [-0.77, 0.69, 7.2, 8.2, 9.0], "optB88-vdW": [-0.62, 0.75, 6.6, 7.7, 8.5], "RPBE": [-0.55, 0.79, 6.1, 7.3, 8.2], "bonds_at_the_saddle": "N–H 1.36 Å", "log10_prefactor": 14.3}, {"step": "NH* → H* + N*", "times": "4", "rev-vdW-DF2": [-0.18, 1.07, 3.3, 5.1, 6.3], "r²SCAN+rVV10": [-0.25, 1.1, 3.0, 4.8, 6.1], "optB88-vdW": [-0.13, 1.12, 2.9, 4.7, 6.0], "RPBE": [-0.15, 1.09, 3.2, 5.0, 6.2], "bonds_at_the_saddle": "N–H 1.44 Å", "log10_prefactor": 14.5}, {"step": "C* + H* → CH*", "times": "2", "rev-vdW-DF2": [-0.05, 0.79, 4.9, 6.4, 7.5], "r²SCAN+rVV10": [0.04, 0.86, 4.2, 5.8, 7.0], "optB88-vdW": [-0.11, 0.79, 5.0, 6.4, 7.5], "RPBE": [-0.12, 0.78, 5.1, 6.6, 7.6], "bonds_at_the_saddle": "C–H 1.62 Å", "log10_prefactor": 13.4}, {"step": "CH* + N* → HCN*", "times": "4", "rev-vdW-DF2": [1.1, 1.74, -5.2, -1.9, 0.4], "r²SCAN+rVV10": [1.22, 1.9, -6.9, -3.3, -0.8], "optB88-vdW": [1.12, 1.76, -5.4, -2.1, 0.2], "RPBE": [1.07, 1.7, -4.8, -1.6, 0.6], "bonds_at_the_saddle": "C–N 1.88 Å", "log10_prefactor": 13.4}, {"step": "HCN* → HCN(g)", "times": "4", "values": "as above"}, {"step": "2 H* → H2*, with no saddle by assumption", "times": "5", "values": "as above"}, {"step": "H2* → H2(g)", "times": "5", "values": "as above"}]}]}, "competing_reactions": {"fastest_steps_of_each_reactant_and_ligand": {"Ru(Me-amd)2(CO)2*": [{"step": "Ru(Me-amd)2(CO)2* → Ru(Me-amd)(CO)2* + Me-amd*", "values": "as above"}, {"step": "Ru(Me-amd)2(CO)2* → Ru(Me-amd)2(CO)* + CO*", "rev-vdW-DF2": [-0.34, 0.25, 10.2, 10.6, 10.9], "r²SCAN+rVV10": [-0.25, 0.33, 9.3, 9.9, 10.3], "optB88-vdW": [-0.28, 0.25, 10.2, 10.6, 10.9], "RPBE": [-0.29, 0.36, 9.1, 9.7, 10.1], "bonds_at_the_saddle": "Ru–C 2.19 Å", "log10_prefactor": 12.8}, {"step": "Ru(Me-amd)2(CO)2* → Ru(CH3NC(CH3)NCH2)(Me-amd)(CO)2* + H*", "rev-vdW-DF2": [-0.48, 0.41, 9.9, 10.5, 10.9], "r²SCAN+rVV10": [-0.49, 0.45, 9.4, 10.1, 10.6], "optB88-vdW": [-0.4, 0.49, 9.0, 9.7, 10.3], "RPBE": [-0.42, 0.46, 9.3, 10.0, 10.5], "bonds_at_the_saddle": "C–H 1.45 Å", "log10_prefactor": 14.1}, {"step": "Ru(Me-amd)2(CO)2* → Ru(Me-amd)2(CO)2(g)", "rev-vdW-DF2": [4.72, 4.72, -25.3, -16.6, -10.4], "r²SCAN+rVV10": [5.53, 5.53, -33.9, -23.7, -16.5], "optB88-vdW": [4.61, 4.61, -24.2, -15.6, -9.6], "RPBE": [0.78, 0.78, 13.0, 13.1, 13.1], "log10_prefactor": 24.9}], "NH3*": [{"step": "NH3* → NH3(g)", "rev-vdW-DF2": [1.19, 1.19, 3.7, 5.6, 7.0], "r²SCAN+rVV10": [1.3, 1.3, 2.4, 4.6, 6.1], "optB88-vdW": [1.17, 1.17, 3.9, 5.8, 7.2], "RPBE": [0.64, 0.64, 9.5, 10.4, 11.1], "log10_prefactor": 16.1}, {"step": "Me-amd* + NH3* → HMe-amd* + NH2*", "rev-vdW-DF2": [0.17, 0.74, 4.0, 5.2, 6.0], "r²SCAN+rVV10": [0.17, 0.78, 3.7, 4.8, 5.7], "optB88-vdW": [0.23, 0.78, 3.6, 4.8, 5.6], "RPBE": [0.41, 1.0, 1.3, 2.9, 4.0], "bonds_at_the_saddle": "N–H 1.48 Å, N–H 1.16 Å", "log10_prefactor": 11.7}, {"step": "NH3* + O* → NH2* + OH*", "rev-vdW-DF2": [0.55, 1.15, 1.0, 3.0, 4.4], "r²SCAN+rVV10": [0.57, 1.22, 0.3, 2.4, 3.9], "optB88-vdW": [0.58, 1.14, 1.1, 3.1, 4.5], "RPBE": [0.66, 1.13, 1.2, 3.2, 4.6], "bonds_at_the_saddle": "N–H 2.07 Å, H–O 0.99 Å", "log10_prefactor": 13.1}, {"step": "NH3* → NH2* + H*", "values": "as above"}], "H2*": [{"step": "H2* → 2 H*", "rev-vdW-DF2": [-0.71, 0.04, 13.0, 13.1, 13.1], "r²SCAN+rVV10": [-0.77, 0.02, 13.0, 13.1, 13.1], "optB88-vdW": [-0.67, 0.05, 13.0, 13.1, 13.1], "RPBE": [-0.66, 0.04, 13.0, 13.1, 13.1], "bonds_at_the_saddle": "H–H 1.18 Å", "log10_prefactor": 13.4}, {"step": "H2* → H2(g)", "values": "as above"}], "Me-amd*": [{"step": "Me-amd* → CH3NC(CH3)NCH2* + H*", "values": "as above"}, {"step": "Me-amd* + NH3* → HMe-amd* + NH2*", "values": "as above"}], "CO*": [{"step": "CO* → CO(g)", "values": "as above"}, {"step": "CO* → C* + O*", "rev-vdW-DF2": [-0.25, 2.03, -8.7, -5.1, -2.5], "r²SCAN+rVV10": [-0.44, 2.07, -9.1, -5.4, -2.8], "optB88-vdW": [-0.18, 2.13, -9.8, -5.9, -3.2], "RPBE": [0.21, 2.42, -12.9, -8.5, -5.4], "bonds_at_the_saddle": "C–O 1.77 Å", "log10_prefactor": 12.8}]}, "the_precursor_alone": {"about": "One dose and purge of the precursor on the clean face at 400 °C, in rev-vdW-DF2's simulation.", "gases_given_off_less_taken_up_per_nm2": {"H2(g)": 21, "HCN(g)": 12, "CO(g)": 6.1, "Ru(Me-amd)2(CO)2(g)": -3.0, "C2H2(g)": 0.016}, "left_on_each_nm2": {"C2*": 5.8, "C*": 0.15, "CHC*": 0.15, "CH*": 0.098}, "one_of_its_routes": "Ru(Me-amd)2(CO)2(g) → Ru(s) + 4 HCN(g) + 2 CO(g) + 7 H2(g) + 2 C2*", "steps": [{"step": "Ru(Me-amd)2(CO)2(g) → Ru(Me-amd)2(CO)2*", "values": "as above"}, {"step": "Ru(Me-amd)2(CO)2* → Ru(Me-amd)(CO)2* + Me-amd*", "values": "as above"}, {"step": "Ru(Me-amd)(CO)2* → Ru(Me-amd)(CO)* + CO*", "values": "as above"}, {"step": "Ru(Me-amd)(CO)* → Ru(CO)* + Me-amd*", "values": "as above"}, {"step": "Me-amd* → CH3NC(CH3)NCH2* + H*", "times": "2", "values": "as above"}, {"step": "CH3NC(CH3)NCH2* → CH3NC(CH3)NCH* + H*", "times": "2", "values": "as above"}, {"step": "CH3NC(CH3)NCH* → CH3NC(CH3)NC* + H*", "times": "2", "values": "as above"}, {"step": "CH3NC(CH3)NC* → CH2NC(CH3)NC* + H*", "times": "2", "values": "as above"}, {"step": "CH2NC(CH3)NC* → CHNC(CH3)NC* + H*", "times": "2", "values": "as above"}, {"step": "CHNC(CH3)NC* → CNC(CH3)NC* + H*", "times": "2", "values": "as above"}, {"step": "CNC(CH3)NC* → CNC(CH2)NC* + H*", "times": "2", "values": "as above"}, {"step": "CNC(CH2)NC* → CH2CNC* + CN*", "times": "2", "values": "as above"}, {"step": "CH2CNC* → CH2C* + CN*", "times": "2", "values": "as above"}, {"step": "Ru(CO)* → Ru* + CO*", "values": "as above"}, {"step": "CH2C* → CHC* + H*", "times": "2", "values": "as above"}, {"step": "CHC* → C2* + H*", "times": "2", "rev-vdW-DF2": [0.48, 1.31, 0.7, 2.9, 4.5], "r²SCAN+rVV10": [0.42, 1.31, 0.7, 2.9, 4.5], "optB88-vdW": [0.52, 1.35, 0.3, 2.6, 4.2], "RPBE": [0.55, 1.37, 0.0, 2.4, 4.0], "bonds_at_the_saddle": "C–H 1.60 Å", "log10_prefactor": 14.4}, {"step": "CN* + H* → HCN*", "times": "4", "values": "as above"}, {"step": "HCN* → HCN(g)", "times": "4", "values": "as above"}, {"step": "CO* → CO(g)", "times": "2", "values": "as above"}, {"step": "2 H* → H2*, with no saddle by assumption", "times": "7", "values": "as above"}, {"step": "H2* → H2(g)", "times": "7", "values": "as above"}, {"step": "Ru* → Ru(s)", "values": "as above"}]}, "by_thermodynamics": {"about": "Each reactant's most favourable overall reaction by itself or with the film, whatever its rate, among the calculated solids and this network's gases, by rev-vdW-DF2's free energy at 300 °C.", "Ru(Me-amd)2(CO)2": {"reaction": "Ru(Me-amd)2(CO)2(g) → Ru(s) + 9/2 C(s) + CO2(g) + 2 N2(g) + 9/2 CH4(g)", "electronic energy, and free energy at 200, 300 and 400 °C with each gas at 1 bar, in eV": {"rev-vdW-DF2": [-3.36, -7.7, -8.5, -9.28], "r²SCAN+rVV10": [-3.4, -7.74, -8.54, -9.33], "optB88-vdW": [-3.38, -7.72, -8.52, -9.3], "RPBE": [-4.24, -8.58, -9.38, -10.17]}, "agreement": "The functionals agree on the sign at 300 °C, where they differ by up to 0.88 eV, or 10% of its mean size."}, "NH3": {"reaction": "NH3(g) → 3/2 H2(g) + 1/2 N2(g)", "electronic energy, and free energy at 200, 300 and 400 °C with each gas at 1 bar, in eV": {"rev-vdW-DF2": [0.84, -0.01, -0.12, -0.24], "r²SCAN+rVV10": [0.99, 0.14, 0.03, -0.09], "optB88-vdW": [0.77, -0.08, -0.19, -0.31], "RPBE": [0.8, -0.05, -0.16, -0.28]}, "agreement": "The functionals disagree on the sign at 300 °C, where they differ by up to 0.22 eV, or 176% of its mean size."}, "H2": "none"}, "decomposition_in_the_gas": {"method": "Single points in Gaussian bases in our DFT code, on PBE0-D3(BJ) structures, for the single steps that a search with the learned potential OrbMol-v2 found likeliest. Saddles have transition-state theory's rates, and bonds that break without one a ceiling, from rejoining at every collision. The rates are for 10 Pa of the vapour in 100 Pa of N2, and are forward ones alone, so less is lost where the products rejoin. Surfaces, chains and routes of several steps aren't counted, and can be far faster. Against 5 measured rates of silanes' and aluminium alkyls' eliminations at high pressure, the rates were off by a mean factor of 18.1 in ωB97M-V, 19.8 in PBE0-D3(BJ) and 86.0 in r²SCAN-D4. As free-energy barriers, in ωB97M-V, 8 differences between them of over 0.2 eV (0.68 on average) were 29% off, and 100% had the right sign. So ωB97M-V missed our pass mark (tenfold, with differences under 50% off and 85% right in sign). No transition metal's rate was checked, nor the slowing at low pressure. These rates aren't in the simulation.", "Ru(Me-amd)2(CO)2": {"fastest_at_400_°C": "Ru(Me-amd)2(CO)2 → Ru(Me-amd)2(CO) + CO", "log10 of a ceiling on the calculated channels' forward rate per second at 200, 300 and 400 °C": {"ωB97M-V": [0.5, 3.6, 5.7], "PBE0-D3(BJ)": [-1.7, 1.6, 4.0], "r²SCAN-D4": [-1.7, 2.1, 3.8], "ωB97M(2)": [-1.5, 2.0, 4.4], "CCSD(T)": [-0.5, 2.7, 5.0]}}, "NH3": {"fastest_at_400_°C": "NH3 → NH2 + H", "log10 of a ceiling on the calculated channels' forward rate per second at 200, 300 and 400 °C": {"ωB97M-V": [-38.2, -29.6, -23.6], "PBE0-D3(BJ)": [-36.8, -28.6, -22.7], "r²SCAN-D4": [-36.3, -28.1, -22.3], "ωB97M(2)": [-38.4, -29.8, -23.8], "CCSD(T)": [-37.9, -29.4, -23.5]}}, "H2": {"fastest_at_400_°C": "H2 → 2 H", "log10 of a ceiling on the calculated channels' forward rate per second at 200, 300 and 400 °C": {"ωB97M-V": [-39.8, -31.6, -25.8], "PBE0-D3(BJ)": [-38.0, -30.1, -24.5], "r²SCAN-D4": [-39.4, -31.3, -25.6], "ωB97M(2)": [-39.8, -31.6, -25.8], "CCSD(T)": [-40.2, -31.9, -26.1]}}}}, "simulated_growth": {"about": "Simulated every 25 °C. Growth is the metal's atoms a nm² in the last cycle, and counts from 0.15. It's unlimited, as in chemical vapour deposition, if it's over 30 or if a dose of the precursor by itself still deposits over a quarter as much after 200 to 1,900 s of it, on the shared steps, which lack any traps or routes that this cycle's add. That deposit may then still be changing, by tenfold or more. What one reactant deposits otherwise is named at about that share, and etching is a net loss of the metal. Such rates assume an endless supply of gas. Self-limited growth needn't be saturated, since the cycle may clear the residues that stop a reactant by itself. A window is where growth is self-limited, the metal's share of the deposit is within 9 at.% of the film's, the precursor doesn't go on depositing with its residues, and no foreign solid is named. One is named only if it's favoured at the end of every dose (in unlimited growth, of the precursor's), among the elements and the incomplete set of compounds, nearly all binary, that were calculated. The face also has to hold over one atom a nm² of each of its foreign elements, even if only in whole ligands, so a solid may be favoured within a window too. Of several, the one that gains most for each of its atoms is named, though another may be more stable. Where the cycles swing, and no solid passes that test in all of them, one that passes it in over half of them is named. Wherever growth passed those tests as self-limited, up to five cycles were also run with the precursor's dose 100 times as long, and likewise with that of any co-reactant with Al or Zn. The precursor's part of a deposit is its metal, and that co-reactant's is all the rest. Unless that part was then under 4.5 atoms a nm², or under 7.5 times the usual growth, whole runs followed with the dose 10 and 100 times as long, and one that swings gives its mean. A rise from one length to the next is steep if each usual dose's length adds over 0.15 atoms a nm², and over a quarter of the usual growth. Growth doesn't count as self-limited where that part passes 45 atoms a nm² (80 for the precursor on a metal, with a co-reactant of Si or B, or with one of Al or Zn where the precursor alone deposits under 0.15) with or after a steep rise, even if it then levels off. Where the hundredfold dose gave under 45, but over 13.5 and over 22.5 times the usual growth, a dose 1,000 times as long was run too, which counts only if its own rise is steep. All those runs start from the clean face, which a longer dose can poison sooner, so a rise can be missed. The amounts are given up to 400 °C, and not for the further runs. All four functionals put every checked deposition from a halide, a carbonyl or RuO4 too far uphill, by about half of its enthalpy's mean size, so a lack of growth, or etching, may be false even where they agree.", "doubt": "As the precursor lands, a ligand already lets go of much of its hold on the metal, so its binding includes that, and its first barriers aren't those of the whole molecule. Whether a search finds such a form is partly chance, and can make similar precursors' binding differ by over 2 eV. The precursor's carbon has no sink in the model's main runs, so any that stays shuts the face, and limits the growth by assumption. A lack of deposition by the precursor alone, or a window's upper end, is therefore no sign that it's stable. In the other limit, if its carbon can also become graphite with no barrier, which may be too easy, the precursor alone first goes on depositing at 175 °C in rev-vdW-DF2. Only bare C atoms and chains become graphite, so any other fragments can jam the face, and delay that by over 100 K. Whether rev-vdW-DF2 has a window rests on which adsorbates are assumed to crowd each other.", "rev-vdW-DF2": {"outcomes": {"50 °C": "no growth of Ru", "75 to 150 °C": "no growth of Ru, with solid C favoured", "175 to 250 °C": "self-limited growth, with solid C favoured", "275 to 650 °C": "self-limited growth"}, "°C": [100, 150, 200, 250, 300, 350, 400], "Ru in a cycle": [0, 0.087, 0.59, 2.5, 3.6, 3.5, 3.3], "Ru from the precursor alone, with no sink for its carbon": [0, 0.017, 0, 0, 0, 0, 0], "Ru from the precursor alone, if its residues can form solids, and its carbon graphite, with no barrier": [0, 0.079, 0.54, 6.2, 36, 13, 52], "C left in broken ligands by its first dose": [12, 14, 12, 13, 13, 12, 12], "at_150_°C_where_the_cycles_give_no_growth": {"left_on_each_nm2": {"CH*": 12, "N*": 6.4, "H*": 0.67, "CNC(CH2)NC*": 0.25}, "most_limiting_step": "CH3* + H* → CH4*, in the dose and purge of H2. Its barrier on the bare face is 1.16 eV. Made ten times faster both ways, it raises the growth a few cycles later from 0.087 to 0.32, the most of 31 tried that pile up no residue. Over the last 20 of 200 more cycles the mean growth is 0.32 with that haste, and 0.087 without."}}, "r²SCAN+rVV10": {"outcomes": {"50 °C": "no growth of Ru", "75 to 150 °C": "no growth of Ru, with solid C favoured", "175 to 250 °C": "self-limited growth, with solid C favoured", "275 to 650 °C": "self-limited growth"}, "°C": [100, 150, 200, 250, 300, 350, 400], "Ru in a cycle": [0, 0.042, 0.62, 1.7, 3.0, 2.9, 2.9], "Ru from the precursor alone, with no sink for its carbon": [0, 0, 0.011, 0, 0, 0, 0], "Ru from the precursor alone, if its residues can form solids, and its carbon graphite, with no barrier": [0, 0, 0.25, 0.6, 3.6, 13, 56], "C left in broken ligands by its first dose": [12, 12, 15, 12, 13, 13, 12], "at_150_°C_where_the_cycles_give_no_growth": {"left_on_each_nm2": {"N*": 5.0, "H*": 4.1, "CNC(CH2)NC*": 3.3, "NH*": 2.2}, "most_limiting_step": "CH3* + H* → CH4*, in the dose and purge of H2. Its barrier on the bare face is 1.28 eV. Made ten times faster both ways, it raises the growth a few cycles later from 0.042 to 0.12, the most of 28 tried that pile up no residue. Over the last 20 of 200 more cycles the mean growth is 0.099 with that haste, and 0.042 without."}}, "optB88-vdW": {"outcomes": {"50 °C": "no growth of Ru", "75 to 150 °C": "no growth of Ru, with solid C favoured", "175 to 275 °C": "self-limited growth, with solid C favoured", "300 to 650 °C": "self-limited growth"}, "°C": [100, 150, 200, 250, 300, 350, 400], "Ru in a cycle": [0, 0.059, 0.53, 2.0, 3.4, 3.5, 3.4], "Ru from the precursor alone, with no sink for its carbon": [0, 0.0065, 0, 0, 0, 0, 0], "Ru from the precursor alone, if its residues can form solids, and its carbon graphite, with no barrier": [0, 0.017, 0.71, 3.5, 60, 620, 3600], "C left in broken ligands by its first dose": [12, 15, 9.5, 13, 12, 12, 12], "at_150_°C_where_the_cycles_give_no_growth": {"left_on_each_nm2": {"N*": 6.5, "CNC(CH3)NC*": 2.6, "CH*": 2.4, "CNC(CH2)NC*": 0.35}, "most_limiting_step": "CNC(CH2)NC* → CH2CNC* + CN*, in the dose and purge of NH3. Its barrier on the bare face is 1.07 eV. Made ten times faster both ways, it raises the growth a few cycles later from 0.059 to 0.16, the most of 28 tried that pile up no residue. Over the last 20 of 200 more cycles the mean growth is 0.16 with that haste, and 0.059 without."}}, "RPBE": {"outcomes": {"50 to 125 °C": "no growth of Ru", "150 to 175 °C": "no growth of Ru, with solid C favoured", "200 to 650 °C": "no growth of Ru"}, "°C": [100, 150, 200, 250, 300, 350, 400], "Ru in a cycle": [0, 0, 0, 0, 0.0052, 0.012, 0.035], "Ru from the precursor alone, with no sink for its carbon": [0, 0, 0, 0, 0, 0, 0], "Ru from the precursor alone, if its residues can form solids, and its carbon graphite, with no barrier": [0, 0, 0, 0, 0, 0, 0], "C left in broken ligands by its first dose": [3.2, 3.2, 2.6, 2.3, 1.2, 0.72, 0.45], "at_400_°C_where_the_cycles_give_no_growth": {"left_on_each_nm2": {"N*": 1.2, "C*": 0.73}}}, "rev-vdW-DF2, if every adsorbate crowds every other": {"50 °C": "no growth of Ru", "75 to 175 °C": "no growth of Ru, with solid C favoured", "200 to 550 °C": "self-limited growth, with solid C favoured", "575 to 650 °C": "self-limited growth"}}, "one_simulated_cycle": {"about": "Cycle 3 of rev-vdW-DF2's simulation at 350 °C, on each nm². Only the largest amounts are given.", "doses": [{"dose": "Ru(Me-amd)2(CO)2", "gases_given_off_less_taken_up": {"H2(g)": 22, "HCN(g)": 17, "CO(g)": 6.9, "Ru(Me-amd)2(CO)2(g)": -3.5, "C2H2(g)": 0.007}, "left_after_its_purge": {"C2*": 4.7, "N*": 3.8, "CHC*": 0.97, "CH*": 0.64, "C*": 0.12}}, {"dose": "NH3", "gases_given_off_less_taken_up": {"H2(g)": 20, "NH3(g)": -16, "HCN(g)": 8.2, "N2(g)": 0.058}, "left_after_its_purge": {"N*": 7.3, "CN*": 3.9}}, {"dose": "H2", "gases_given_off_less_taken_up": {"H2(g)": -4.1, "HCN(g)": 2.7, "NH3(g)": 1.8, "CH4(g)": 0.037}, "left_after_its_purge": {"N*": 6.0, "CN*": 0.72, "C*": 0.5}}]}, "simulated_window_up_to_400_°C": {"rev-vdW-DF2": "275 to 400 °C", "r²SCAN+rVV10": "275 to 400 °C", "optB88-vdW": "300 to 400 °C", "RPBE": "none", "agreement": "The functionals disagree on whether there is one.", "rev-vdW-DF2, if every adsorbate crowds every other": "none", "what the precursor's own deposition leaves of each window if its carbon can also become graphite with no barrier": {"rev-vdW-DF2": "none", "r²SCAN+rVV10": "none", "optB88-vdW": "none"}, "caveat": "Within rev-vdW-DF2's window, a long dose of the precursor by itself favours solid C. It might go on decomposing on that solid, which the model can't show, so a real window may end far lower.", "solids_within_a_cycle": "At 350 °C rev-vdW-DF2 favours solid C after Ru(Me-amd)2(CO)2, by 1.01 eV an atom. The model keeps such atoms on top, for another dose to remove, so a real film may be less pure, or that solid.", "self-limited growth, without the window's other conditions": {"rev-vdW-DF2": "175 to 400 °C", "r²SCAN+rVV10": "175 to 400 °C", "optB88-vdW": "175 to 400 °C", "RPBE": "none"}}}